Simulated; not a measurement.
{"property": "formation energy and charge levels of a defect in a 2D semiconductor or insulator", "host": "monolayer MoS₂ (2H) under 2% biaxial tension", "formula": "MoS2", "defect": "an interstitial of H inside the layer", "symbol": "H_i", "series": ["Interstitials in monolayer MoS₂ under 2% biaxial tension, with what is put in changing", "H_i in monolayer MoS₂, with the biaxial strain changing"], "method": "Plane-wave PAW DFT in our DFT code, on a free-standing monolayer that repeats only in its plane, with no symmetry and no vibrations. r²SCAN+rVV10 made 67 rough relaxations in a cell of 48 sites at one k-point, from different sites, remade bonds, random moves and net spins, and from the lowest neutral shapes among 120 relaxations in a learned potential. The search had no starts from the learned potential PET-MAD. In 3,051 other cases its starts gave a neutral form over 0.1 eV (4% of a typical gap) below the other first starts' in 1.0%, and such a form of another defect in 2.4%. That test covered only neutral states. r²SCAN+rVV10 relaxed the lowest few at each charge in the main cell of 108 sites at Γ, and HSE06, which has no dispersion here, relaxed the lowest few of those, and each charge's shape at the next. r²SCAN+rVV10 also tried HSE06's lowest. rev-vdW-DF2 relaxed only r²SCAN+rVV10's lowest, or failing that HSE06's. Each of these three functionals has its own lattice, which is strained and held. Forces were brought under 0.025 eV/Å. The charges from −2 to +2 were tried. The screened hybrid is a single point on HSE06's structure. It is r²SCAN with a share of exact exchange that follows the sheet's calculated screening, from 6% at short range to 100% at long range. Spin–orbit coupling is only in the values that name it, which are single points with any moment along the normal. Each listed charge's lowest state in the main cell was tested by our DFT code's search for lower electronic states. A charged cell is corrected to a lone defect by our own form of the dielectric-slab correction (after Komsa and others, Phys. Rev. X 4, 031044), with r²SCAN+rVV10's static polarisabilities and the far atoms' potentials.", "lab_check_and_known_error": "This kind missed its lab check for levels, sites and ionisation energies, and passed it for the type of doping. The levels were measured by tunnelling in Mo and W dichalcogenides on substrates, while these sheets are free, and are themselves uncertain by 0.1 to 0.35 eV. With spin–orbit shifts added, HSE06's one-electron levels missed 21 measured depths by 0.30 eV on average (14% of the gap, against a mark of 10%), mostly by being shallower, and ordered 87% of clearly different pairs rightly. Its charge transition levels missed 12 by 0.29 eV (15%), the screened hybrid's by 0.27 (14%), and both ordered only 55% rightly. HSE06 had the measured type of doping in 24 of 26 cases, and the site, shape or spin in 10 of 14, some of them measured on thicker crystals, and two hosts' ionisation energies missed by 3% on average. Before doubtful measurements were set aside those were 25 of 29, 10 of 15 and, for three hosts, 6%. No formation energy was checked against a measurement. In r²SCAN+rVV10, and mostly in Mo and W dichalcogenides, a cell about twice as large moved formation energies and levels by 0.02 eV on average (under 1% of the mean energy or gap), though a shallow carrier's can move by 0.2. In that functional VASP repeated 49 formation energies to 0.02 eV on average (0.7% of their mean size), and 99 levels to under 0.01 eV (0.3% of the gap). In 59 cases from across this kind, a search with three times the starts found an HSE06 state that was over 0.1 eV lower (4% of a typical gap) at 10 of 195 charges, by up to 0.85 eV, though at none in a Mo or W dichalcogenide.", "definitions": "A defect counts as named while its guests stay near their sites and no other atom leaves its own by most of a bond. Other defects of the same atoms, such as swaps, weren't searched in full. Charge transition levels are thermodynamic, between the lowest shapes and spins found at each charge, and include the weakly screened energy of charging a sheet in vacuum. Of the band gaps, only the screened hybrid's and G₀W₀'s have that energy too, so a level just beyond another method's edge (a negative depth) can be inside a free sheet's gap. The screened hybrid's depths can be a few tenths of an eV too large, as its gap is mostly wider than G₀W₀'s and lacks spin–orbit coupling. A substrate or a dielectric would narrow the gap, and make donors and acceptors shallower. A carrier spreads over the cell if its mean weight on the outer half of the atoms is over 60% of that on all. A charge that is only such a carrier isn't counted, and a method that doesn't hold a charge has no value for its levels. A defect that is positive at mid-gap acts as a donor, and one that is negative as an acceptor, while a neutral one may still be a deep trap. There two charges are given where a level lies within 0.1 eV, and a neutral defect's spread carrier counts as given up. The screening length is 2π times the in-plane polarisability. One-electron levels are Kohn–Sham eigenvalues above that method's valence band, aligned by the far atoms with no charge correction. They're among the ten bands on either side of the last filled one, less those that spread over the cell. Without spin or spin–orbit coupling each holds two electrons. HSE06's solid reservoirs have r²SCAN+rVV10's cells, which are scaled to its own minimum unless they hold layers, chains or molecules. In a limit that is rich in one of the host's elements, the monolayer sets the other's, and no further compound is considered. A method in which the monolayer is unstable against its elements has no such limits. Heights count from the bent sheet, and nearest atoms are in Å from the defect's middle, with z along the normal. Moments are Hirshfeld's. A small v is a vacancy.", "notes": ["In HSE06 and r²SCAN+rVV10 neutral H_i is metastable, since the same atoms are lower as another defect, which is described at the end. No barrier between them was calculated, and no other neutral value is of that form.", "At the charge +2, r²SCAN+rVV10 didn't hold a further hole at the defect.", "At the charge -1, HSE06 didn't hold a further electron at the defect.", "At the charge -2, r²SCAN+rVV10 didn't hold a further electron at the defect."], "host_values": {"lattice_constants_Å": {"HSE06": [3.213], "r²SCAN+rVV10": [3.236], "rev-vdW-DF2": [3.233]}, "bonds_in_HSE06_Å": {"Mo–S": [2.4]}, "band_gap_eV": {"HSE06": 1.75, "screened hybrid": 2.24, "r²SCAN+rVV10": 1.29, "rev-vdW-DF2": 1.31, "r²SCAN+rVV10 with spin–orbit coupling": 1.29}, "valence_band_from_the_vacuum_eV": {"HSE06": -6.28, "screened hybrid": -6.51, "r²SCAN+rVV10": -6.02, "rev-vdW-DF2": -6.06, "r²SCAN+rVV10 with spin–orbit coupling": -6.01}, "static_screening_length_in_r²SCAN+rVV10_Å": 43.9, "formation_energy_eV_per_formula_unit": {"HSE06": -2.88, "r²SCAN+rVV10": -2.74, "rev-vdW-DF2": -2.64}}, "formation_energy_when_neutral_eV": {"caution": "Some of these results are doubtful; see the notes after them.", "from H₂ gas": {"HSE06": 1.66, "r²SCAN+rVV10": 1.53, "rev-vdW-DF2": 1.54}, "notes_on_the_results": {"caution": ["The defect overlaps its images, so this value depends on the cell's size. In r²SCAN+rVV10 it moves by +0.15 eV from Γ to the zone's boundary. In r²SCAN+rVV10 and rev-vdW-DF2 a carrier spreads over the cell, unlike in HSE06. At the charge 0 the same atoms were 0.2 eV lower as another defect, in HSE06, which isn't counted."]}}, "energy_released_as_the_free_neutral_atom_joins_the_sheet_eV": {"HSE06": 0.6, "r²SCAN+rVV10": 0.8, "rev-vdW-DF2": 0.89}, "charge_with_the_Fermi_level_at_mid_gap": {"HSE06": "+1", "screened hybrid": "+1", "r²SCAN+rVV10": "+1", "rev-vdW-DF2": "+1"}, "charges_stable_within_the_gap": {"HSE06": [1, 0], "screened hybrid": [1, 0]}, "charge_transition_levels": [{"transition": "(+1/0)", "caution": "Some of these results are doubtful; see the notes after them.", "from_the_vacuum_eV": {"HSE06": -5.1, "screened hybrid": -5.07, "r²SCAN+rVV10": -5.18, "rev-vdW-DF2": -5.19, "r²SCAN+rVV10 with spin–orbit coupling": -5.18}, "above_the_valence_band_eV": {"HSE06": 1.17, "screened hybrid": 1.44, "r²SCAN+rVV10": 0.84, "rev-vdW-DF2": 0.87, "r²SCAN+rVV10 with spin–orbit coupling": 0.83}, "below_the_conduction_band_eV": {"HSE06": 0.58, "screened hybrid": 0.8, "r²SCAN+rVV10": 0.46, "rev-vdW-DF2": 0.44, "r²SCAN+rVV10 with spin–orbit coupling": 0.46}, "notes_on_the_results": {"caution": ["The defect overlaps its images, so this value depends on the cell's size. In r²SCAN+rVV10 it moves by +0.15 eV from Γ to the zone's boundary. In r²SCAN+rVV10, rev-vdW-DF2 and r²SCAN+rVV10 with spin–orbit coupling a carrier spreads over the cell, unlike in HSE06. At the charge 0 the same atoms were 0.2 eV lower as another defect, in HSE06, which isn't counted."]}}], "agreement_of_the_methods": "HSE06, r²SCAN+rVV10 and rev-vdW-DF2 agree on the sign of the formation energy from the elements, and span 0.13 eV, or 8% of the largest. HSE06, screened hybrid, r²SCAN+rVV10 and rev-vdW-DF2 agree on its charge at mid-gap. From the vacuum, the 4 functionals' (+1/0) levels span 0.12 eV, or 7% of HSE06's gap.", "states": [{"charge": 1, "method": "HSE06", "net_spin_μB": 0, "structure": "One H lies in the sheet's middle plane, in a hollow, with 3 Mo at 1.87 Å.", "Bader_charges_e": ["H -0.31"], "one_electron_levels_in_the_gap_eV": {"HSE06": [], "r²SCAN+rVV10 with spin–orbit coupling": []}, "charge_correction_eV": 0.73, "nearest_atoms": ["H 0.00 0.00 0.02", "Mo 1.62 -0.94 0.00", "Mo -1.62 -0.94 0.00", "Mo 0.00 1.87 0.00", "S 1.64 0.95 1.55", "S -1.64 0.95 1.55", "S 0.00 -1.90 1.55", "S -1.64 0.95 -1.54", "S 1.64 0.95 -1.54", "S 0.00 -1.89 -1.54"]}, {"charge": 0, "method": "HSE06", "net_spin_μB": 1, "structure": "One H lies in the sheet's middle plane, bridging two atoms, with 3 Mo at 1.82 (×2) and 2.13 Å.", "largest_moments_μB": ["Mo 0.72", "Mo 0.08", "Mo 0.08"], "Bader_charges_e": ["H -0.25"], "one_electron_levels_in_the_gap_eV": {"HSE06": ["0.87: up, filled, 64% on Mo, 28% on S, 7% on H"], "r²SCAN+rVV10 with spin–orbit coupling": []}, "nearest_atoms": ["H 0.00 0.00 0.00", "Mo 1.60 -0.88 0.00", "Mo -1.60 -0.88 0.00", "Mo 0.00 2.13 0.00", "S 0.00 -1.84 1.56", "S 0.00 -1.84 -1.55", "S 1.60 1.05 1.52", "S 1.60 1.05 -1.52", "S -1.60 1.05 1.52", "S -1.60 1.04 -1.52", "Mo 0.00 -3.66 0.00"]}], "the_same_neutral_atoms_as_another_defect": {"lower_by_eV": {"HSE06": 0.17, "r²SCAN+rVV10": 0.05}, "method": "HSE06", "net_spin_μB": 1, "structure": "One H lies 1.12 Å beyond the sheet's outer plane of atoms, leaning from its nearest atom, with 1 S at 1.37 Å."}, "run_times": ["r²SCAN+rVV10 single point in our DFT code (48 atoms): 21 s on 4 vCPUs (Intel Xeon).", "r²SCAN+rVV10 rough relaxations of the search, up to eight in turn, in our DFT code, 15 runs (49 atoms): 19 to 1,307 s each on 4 vCPUs (AMD EPYC 9755).", "relaxations with a learned potential, and not DFT (49 atoms): 3 s on one shared H100.", "r²SCAN+rVV10 single point in our DFT code, 4 runs (108 to 109 atoms): 31 to 169 s each on 16 vCPUs (AMD EPYC, AMD EPYC 9755, Intel Xeon).", "r²SCAN+rVV10 relaxation in our DFT code, 9 runs (109 atoms): 79 to 511 s each on 16 vCPUs (AMD EPYC 9755, Intel Xeon 6975P-C).", "HSE06 single point in our DFT code (108 atoms): 224 s on 16 vCPUs (Intel Xeon).", "HSE06 relaxation in our DFT code, 6 runs (109 atoms): 14 to 42 s each on one H100.", "r²SCAN+rVV10 search for a lower electronic state in our DFT code, 3 runs (109 atoms): 405 to 573 s each on 16 vCPUs (AMD EPYC 9755, Intel Xeon 6975P-C).", "HSE06 search for a lower electronic state in our DFT code, 3 runs (109 atoms): 40 to 67 s each on one H100.", "screened hybrid single point in our DFT code (108 atoms): 23 s on one H100.", "screened hybrid single point with a search for a lower electronic state in our DFT code, 2 runs (109 atoms): 37 to 95 s each on one H100.", "rev-vdW-DF2 single point in our DFT code (108 atoms): 35 s on 16 vCPUs (AMD EPYC).", "rev-vdW-DF2 relaxation with a search for a lower electronic state in our DFT code, 2 runs (109 atoms): 118 to 259 s each on 16 vCPUs (AMD EPYC 9755, Intel Xeon 6975P-C).", "r²SCAN+rVV10 spin–orbit single point in our DFT code (108 atoms): 21 s on one H100.", "r²SCAN+rVV10 spin–orbit single point with a search for a lower electronic state in our DFT code, 2 runs (109 atoms): 18 to 49 s each on one H100."]}